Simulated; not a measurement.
{"property": "capture of carriers at a defect's level", "host": "diamond", "formula": "C", "space_group": "Fd-3m", "defect": "B on a site of C next to Si on a site of C", "symbol": "B_C–Si_C", "level": "(0/-1)", "series": ["Capture at the levels of B_C–Si_C in diamond", "Capture at the (0/-1) level of B_C in diamond, alone and with a neighbouring defect", "Capture at the (0/-1) level of Si_C in diamond, alone and with a neighbouring defect"], "method": "Every value is calculated by DFT, and not measured, in our plane-wave PAW DFT code. Each is under its method's name: the screened hybrid HSE06; DD-r²SCAN, which is r²SCAN with a share of 1/ε∞ = 0.173 of unscreened exact exchange; the middle-range hybrid HISS; or plain r²SCAN, whose gap is too narrow. The cell has 216 sites, on r²SCAN's lattice, with a shifted 2×2×2 k-mesh and smooth cutoffs centred on 390 eV (HSE06, DD-r²SCAN, HISS and r²SCAN). Each charge's start came from a search of many sites, shapes and spins in r²SCAN and HSE06, on an earlier build. HSE06 relaxed those starts. To find two states that a downhill path joins, one charge's structure is then given the other charge and relaxed. Each method relaxed both states at those spins, and followed each along the line through the minima, with closed shells kept unpolarised. Lower electronic states were searched for at both minima's structures, and not at the other points. The points take a looser SCF tolerance than the default, which moved a test's energy by under 0.2 meV. Where the carrier leaves its orbital on the defect, the difference of the two curves is extended as a straight line. Levels have Kumagai and Oba's correction (Phys. Rev. B 89, 195205), and count from that method's own band edges. Cross-sections follow Alkauskas, Yan and Van de Walle (Phys. Rev. B 90, 075202), on each method's anharmonic curves. All take HSE06's electron–phonon coupling with the bands within 26 meV of the edge, uncorrected for the cell's charge, and a point charge's Sommerfeld factor at HSE06's harmonic mean mass. That analysis is by our own code. There is no spin–orbit coupling, dispersion term, vibrational entropy or narrowing of the gap by vibrations.", "lab_check": {"result": "This kind missed most of the marks that were set before it was compared with measurements. Only its levels passed. The figures are HSE06's, mostly for Si, Ge and GaN, and no gate oxide or silicon nitride was checked.", "levels": "Passed in HSE06 and DD-r²SCAN, and missed in the other two. 55 of 57 were found, and missed by 0.13 eV on average (10% of the gap), and by up to 0.67. DD-r²SCAN's missed by 0.13, HISS's by 0.18 and r²SCAN's by 0.28. Differences within a host missed by 0.14 eV, which is 90% of their mean size, though those over 0.2 eV had the right sign in 93% of pairs. The only three in oxides (Ga₂O₃ and ZnO) were all about 0.4 eV too shallow (34 to 71% of their depth). HSE06's gaps of GaN and AlN are 8% too narrow, and the other hybrids' 5 to 16% too wide. Oxides' gaps may be further off.", "relaxation_energies": "Missed. 20 were too large by 0.17 eV on average (53% of the measured mean), as an offset and not a factor, and the other hybrids' were larger still. In GaN about 0.07 eV of that comes from how the measured ones are defined. Changes within a host were good to 28%, and those over 0.1 eV had the right sign in 96% of pairs. Ten phonon energies were 37% too low, largely as they leave out the ions beyond the cell.", "light": "Missed. All 16 energies were too low, by 0.45 eV on average (17%; DD-r²SCAN's missed by 12% and HISS's by 11%) and by up to 1.3 in ZnO, though changes over 0.2 eV within a host all had the right sign. Ten widths in GaN were within 11% on average, but their order was unreliable.", "cross_sections": "Missed badly. 30 of 44 got a value. The 16 that release under three times their relaxation energy were off by a median factor of 10, and by up to 10⁵. The other 14 were off by a median factor of about 6,000, and by up to 10¹⁰ or more, nearly all too low, as were all 7 at attractive centres.", "barriers": "Missed. The cross-sections' own had a value for only 11, which missed by 0.02 eV on average, or as much as their size. Of the 16 classical barriers on the curves, 8 were under 0.1 eV, and the rest were 0.12 to 2.3 eV. So a high barrier or a small cross-section here doesn't show that the real capture is slow."}, "known_error": "A random sample, of 69 levels of 25 defects, was repeated in HSE06 in a cell about twice as large, at one k-point. In gaps over 2 eV the levels moved by 0.3% of the gap on average, the relaxation energies by 1.5% of their mean and the barriers by 5% of theirs. In narrower gaps those were 1.3%, 7% and 27%, the last mostly in a few cases. Cross-sections typically moved under twofold, but at worst by over 10⁵ (in Ge). By the later, fuller set of those repeats, about one in nine distances between the minima, and one in seven Huang–Rhys factors, moved by 10% or more. Searching 26 crossings in all coordinates changed their barriers by about 20% of their mean, and lowered 5 by over 0.1 eV. In a small cell, VASP's HSE06 repeated 172 sums of the two relaxation energies to 0.3% of their mean in the wider gaps, and to 0.5% in the narrower. In one more it ended in another electronic state, and was 55% higher. A barrier that rests on an extended curve is rough. Searching 61 defects again, with three times the random moves, found a lower state at 7 of their 183 stable charges (4%).", "definitions": "Q is the mass-weighted distance along the straight line from the higher charge's minimum (x = 0) to the lower's (x = 1). A charge's relaxation energy is its energy at the other's structure above its own minimum. Its phonon energy is from the cell's curvature along Q about that minimum, and its Huang–Rhys factor counts the phonons in its relaxation. A barrier on the curves is the least classical energy at which the two states meet, with the carrier at its band's edge. Tunnelling or a crossing off the line can make a real activation energy far lower, and a repulsive centre's field adds to it. Marcus's is (released − λ)²/4λ, for the mean relaxation energy λ, where the two are within twofold. A capture is inverted if it releases more than the final charge's relaxation energy. Light's energies are vertical ones, between the level and that band's edge. They're given where they lie in the gap and both charges keep the carrier on the defect, and don't show that it glows. A width is at half height, for a Gaussian. It takes one vibration along the line for all those in the cell, and so is narrower than they would give wherever soft and stiff ones both take part. A cross-section is for direct capture by many phonons alone, into one final structure, and is the coefficient over √(3kT/m), with the density-of-states mass. It leaves out capture through excited or hydrogen-like states, other vibrations, Auger capture and light, so a real one can be far larger. The carrier is taken to be in its band, though many oxides trap holes by themselves. A host's atom between the sites, with an empty site beside it, has sometimes just swung aside by about 1 Å, with its bonds whole. A small v is a vacancy.", "notes_with_values_in_HSE06_unless_they_name_another_method": ["Some of these results are doubtful; see the notes after them."], "band_gap_eV": {"HSE06": 5.29, "DD-r²SCAN": 5.59, "HISS": 6.02, "r²SCAN": 4.36}, "level_above_valence_band_eV": {"HSE06": 1.51, "DD-r²SCAN": 1.64, "HISS": 1.79, "r²SCAN": 1.09}, "distance_between_the_minima_u½Å": {"HSE06": 0.49, "DD-r²SCAN": 0.49, "HISS": 0.49, "r²SCAN": 0.46}, "longest_move_of_an_atom_Å": {"HSE06": 0.08, "DD-r²SCAN": 0.08, "HISS": 0.09, "r²SCAN": 0.08}, "states": [{"charge": 0, "net_spin_μB": 1, "structure_in_HSE06": "One B lies 0.31 Å from a 4-fold site of C, with 3 C at 1.54 Å and 1 Si at 1.83 Å. One Si lies on a 4-fold site of C, with 3 C at 1.73 Å and 1 B at 1.83 Å. Those two atoms are 1.83 Å apart.", "relaxation_energy_eV": {"HSE06": 0.35, "DD-r²SCAN": 0.36, "HISS": 0.39, "r²SCAN": 0.3}, "phonon_energy_meV": {"HSE06": 109, "DD-r²SCAN": 110, "HISS": 113, "r²SCAN": 107}, "Huang_Rhys_factor": {"HSE06": 3.2, "DD-r²SCAN": 3.3, "HISS": 3.5, "r²SCAN": 2.8}}, {"charge": -1, "net_spin_μB": 0, "structure_in_HSE06": "One B lies on a 4-fold site of C, with 3 C at 1.55 Å and 1 Si at 1.75 Å. One Si lies on a 4-fold site of C, with 3 C at 1.73 Å and 1 B at 1.75 Å. Those two atoms are 1.75 Å apart.", "relaxation_energy_eV": {"HSE06": 0.38, "DD-r²SCAN": 0.39, "HISS": 0.42, "r²SCAN": 0.34}, "phonon_energy_meV": {"HSE06": 120, "DD-r²SCAN": 121, "HISS": 125, "r²SCAN": 119}, "Huang_Rhys_factor": {"HSE06": 3.2, "DD-r²SCAN": 3.2, "HISS": 3.4, "r²SCAN": 2.9}}], "electron_capture": {"reaction": "B_C–Si_C(0) + e⁻ → B_C–Si_C(-1)", "centre": "neutral", "energy_released_eV": {"HSE06": 3.79, "DD-r²SCAN": 3.95, "HISS": 4.23, "r²SCAN": 3.26}, "barrier_on_the_curves_eV": {"HSE06": "over 2.5", "DD-r²SCAN": "over 2.5", "HISS": "over 2.5", "r²SCAN": "over 2.5"}, "Marcus's_barrier_eV": {"HSE06": "over 2.5", "DD-r²SCAN": "over 2.5", "HISS": "over 2.5", "r²SCAN": "over 2.5"}, "emitted_light_eV": {"HSE06": 3.41, "DD-r²SCAN": 3.55, "HISS": 3.8, "r²SCAN": 2.92}, "its_width_at_0_K_eV": {"HSE06": 0.5, "DD-r²SCAN": 0.51, "HISS": 0.53, "r²SCAN": 0.47}, "absorbed_light_that_frees_the_carrier_eV": {"HSE06": 4.14, "DD-r²SCAN": 4.3, "HISS": 4.62, "r²SCAN": 3.56}, "doubts_on_the_cross_section": "In HSE06 the capture releases over three times its relaxation energy, where one vibration gives far too little, and other routes usually take over.", "direct_multiphonon_cross_section_at_300_K_cm²": {"HSE06": "under 1e-24", "DD-r²SCAN": "under 1e-24", "HISS": "under 1e-24", "r²SCAN": "under 1e-24"}, "in_HSE06": {"coupling_eV_per_u½Å": 0.046, "coupling_taken_at": "B_C–Si_C(-1)", "Sommerfeld_factor_at_300_K": 1.0}}, "hole_capture": {"reaction": "B_C–Si_C(-1) + h⁺ → B_C–Si_C(0)", "centre": "attractive", "energy_released_eV": {"HSE06": 1.51, "DD-r²SCAN": 1.64, "HISS": 1.79, "r²SCAN": 1.09}, "barrier_rests_on_an_extended_curve_in": "HSE06, DD-r²SCAN, HISS and r²SCAN", "Marcus's_barrier_eV": {"HSE06": 0.89, "DD-r²SCAN": 1.07, "HISS": 1.17, "r²SCAN": 0.47}, "emitted_light_eV": {"HSE06": 1.16, "DD-r²SCAN": 1.28, "HISS": 1.4, "r²SCAN": 0.79}, "its_width_at_0_K_eV": {"HSE06": 0.46, "DD-r²SCAN": 0.47, "HISS": 0.5, "r²SCAN": 0.41}, "absorbed_light_that_frees_the_carrier_eV": {"HSE06": 1.89, "DD-r²SCAN": 2.03, "HISS": 2.22, "r²SCAN": 1.44}, "doubts_on_the_cross_section": "In HSE06 the capture releases over three times its relaxation energy, where one vibration gives far too little, and other routes usually take over. An attractive centre often captures much faster through its hydrogen-like states.", "direct_multiphonon_cross_section_at_300_K_cm²": {"HSE06": 3.3e-17, "DD-r²SCAN": 7.4e-18, "HISS": 5.3e-18, "r²SCAN": 1.1e-15}, "its_range_among_the_hybrids_in_decades": 0.8, "in_HSE06": {"coupling_eV_per_u½Å": 0.17, "coupling_taken_at": "B_C–Si_C(0)", "Sommerfeld_factor_at_300_K": 16.0, "coefficient_at_300_K_cm³_per_s": 5e-10, "cross_section_cm²": {"150 K": 6.2e-17, "450 K": 2.8e-17}, "its_activation_energy_near_300_K_eV": -0.02}}, "agreement_between_methods": {"the_level_lies": {"in the gap's lower half": "HSE06, DD-r²SCAN, HISS and r²SCAN"}, "the_lower_barrier_on_the_curves_is": {"the hole's": "HSE06, DD-r²SCAN, HISS and r²SCAN"}, "the_electron's_capture_is": {"inverted": "HSE06, DD-r²SCAN, HISS and r²SCAN"}, "the_hole's_capture_is": {"inverted": "HSE06, DD-r²SCAN, HISS and r²SCAN"}, "range_of_λ_among_the_hybrids_as_percent_of_its_mean": 11}, "atoms_in_HSE06": {"orbital_that_takes_the_carrier": "By Löwdin's projections at x = 0.5 and one k-point, which can make like atoms differ, it has 32% on B1 (mostly p) and 21% on Si1 (mostly p), and 3% on the half of the atoms that is furthest from the defect.", "bonds_and_near_distances_that_change_most_Å_from_0_to_-1": ["B1–Si1 1.834 → 1.752", "C9–C1 1.548 → 1.514", "C7–C3 1.548 → 1.514", "C8–C2 1.548 → 1.514", "C5–C11 1.529 → 1.509", "C6–C10 1.529 → 1.509"], "columns": "atom | place at x = 0, in Å from the defect's middle | move to x = 1, in Å | moments at x = 0 and 1, in μB", "nearest_atoms": ["B1 | 0.53 -0.53 0.53 | -0.05 0.05 -0.05 | 0.23 0.00", "Si1 | -0.53 0.53 -0.53 | 0.00 0.00 0.00 | 0.20 0.00", "C1 | 1.28 -1.28 -0.59 | 0.02 -0.02 0.03 | 0.05 0.00", "C2 | -0.59 -1.28 1.28 | 0.03 -0.02 0.02 | 0.05 0.00", "C3 | 1.28 0.59 1.28 | 0.02 -0.03 0.02 | 0.05 0.00", "C4 | -1.53 -0.47 -1.53 | -0.01 0.02 -0.01 | 0.02 0.00", "C5 | -1.53 1.53 0.47 | -0.01 0.01 -0.02 | 0.02 0.00", "C6 | 0.47 1.53 -1.53 | -0.02 0.01 -0.01 | 0.02 0.00", "C7 | 2.16 -0.35 2.16 | 0.01 0.01 0.01 | 0.04 0.00", "C8 | 0.35 -2.16 2.16 | -0.01 -0.01 0.01 | 0.04 0.00", "C9 | 2.16 -2.16 0.35 | 0.01 -0.01 -0.01 | 0.04 0.00", "C10 | -0.52 2.35 -2.35 | 0.00 0.01 -0.01 | 0.01 0.00", "C11 | -2.35 2.35 -0.52 | -0.01 0.01 0.00 | 0.01 0.00"]}, "curves_in_HSE06": {"columns": "x | Q in u½Å | the cell's energy in eV above its own minimum, of B_C–Si_C(0) | of B_C–Si_C(-1). Brackets mark a point that the curve leaves out, as one charge's electrons are changing their state there or before it, and a dash one that wasn't obtained.", "points": ["-2.97 | -1.44 | 2.578 | 5.003", "-2.13 | -1.04 | 1.384 | 3.287", "-1.36 | -0.66 | 0.587 | 1.964", "-0.64 | -0.31 | 0.134 | 0.989", "0.00 | 0.00 | 0.000 | 0.382", "0.25 | 0.12 | 0.021 | 0.218", "0.50 | 0.24 | 0.086 | 0.098", "0.75 | 0.36 | 0.194 | 0.025", "1.00 | 0.49 | 0.349 | 0.000", "1.59 | 0.77 | 0.908 | 0.148", "2.19 | 1.06 | 1.745 | 0.613", "2.78 | 1.35 | (2.637) | 1.412", "3.38 | 1.64 | – | 2.613"]}, "host_crystal": {"primitive_cell_Å": ["0.0000 1.7799 -1.7799", "-1.7799 -1.7799 0.0000", "0.0000 1.7799 1.7799"], "supercell_matrix": [[-3, 0, 3], [-3, 0, -3], [-3, -6, -3]], "nearest_image_Å": 10.7, "means_over_directions_in_r²SCAN": {"optical_permittivity": 5.78, "static_permittivity": 5.78}, "masses_of_one_band_and_valley_in_HSE06": {"electron": {"density_of_states": 0.48, "harmonic_mean": 0.37}, "hole": {"density_of_states": 0.61, "harmonic_mean": 0.33}}}, "notes_on_the_results": {"notes_with_values_in_HSE06_unless_they_name_another_method": ["In the search for starts this pair at -1 lay above its separated parts at every Fermi level, so there it isn't bound, and would last only while they can't move."]}, "run_times": ["HSE06 relaxation and search for lower electronic states in our DFT code, 3 runs (216 atoms): 22 to 27 s each on one H100.", "HSE06 in our DFT code: both charges' relaxations, the points of both curves, and the searches for lower electronic states (216 atoms): 207 s on one H100.", "HSE06 relaxation of the perfect supercell, and band edges in the primitive cell, in our DFT code (216 atoms): 9 s on one H200.", "HSE06 electron–phonon couplings with the band edges in our DFT code (216 atoms): 108 s on one H100.", "DD-r²SCAN in our DFT code: both charges' relaxations, the points of both curves, and the searches for lower electronic states (216 atoms): 184 s on one H100.", "DD-r²SCAN relaxation of the perfect supercell, and band edges in the primitive cell, in our DFT code (216 atoms): 15 s on one H200.", "HISS in our DFT code: both charges' relaxations, the points of both curves, and the searches for lower electronic states (216 atoms): 250 s on one H100.", "HISS relaxation of the perfect supercell, and band edges in the primitive cell, in our DFT code (216 atoms): 27 s on one H200.", "r²SCAN in our DFT code: both charges' relaxations, the points of both curves, and the searches for lower electronic states (216 atoms): 766 s on 32 vCPUs (Intel Xeon 6975P-C).", "r²SCAN relaxation of the perfect supercell, and band edges in the primitive cell, in our DFT code (216 atoms): 27 s on 32 vCPUs (Intel Xeon)."]}